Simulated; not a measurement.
{"pair": "Sc–Cs", "atomic_numbers": [21, 55], "series": ["Short-range repulsion between Sc and another atom", "Short-range repulsion between Cs and another atom"], "about": "The energy of two neutral atoms as they're pushed together, over that of the separate atoms in the same method. It sets how an ion scatters and slows in plasma etching, sputtering and implantation. Each value is that of the lowest electronic state found with the nuclei at rest. A real collision can be too fast to stay in that state, and can eject electrons, and in a solid the neighbours change the last few eV.", "method": "All-electron calculations in PySCF, spin-unrestricted, with scalar relativity (spin-free X2C), Gaussian nuclei, density fitting and no spin–orbit coupling. The basis is Dyall's uncontracted all-electron triple-zeta one, to which we added even-tempered diffuse functions, and d and f functions in its gaps. It has no counterpoise correction. Of the functionals, r²SCAN is the main one, and only ωB97M-V has a term for dispersion.", "search": "At each distance r²SCAN searched the spins and the numbers of filled σ, π, δ and φ orbitals, in the like double-zeta basis, with real orbitals and the symmetry C2v. It moved one electron at a time, tried the neighbouring distances' configurations and orbitals, and tried opposite spins on the two atoms. The other methods ranked up to twelve of its configurations within 2 eV of its lowest, in that basis. Its own lowest few and each of theirs were then run in the triple-zeta basis, where each method gives its lowest. They all start from r²SCAN's orbitals, so they can miss a state that it puts higher or lacks, as where Hartree–Fock would part the two spins further, or slide into another of the same symmetry. No solution's stability was tested, so one may be a saddle point, and too high. For each free atom, up to eight within 2 eV were run in every method. A d-block atom was also run from every high-spin filling of its s and d orbitals, and of their hybrids. Under about 100 eV, Hartree–Fock then made a like search of its own for the pair, and gives the lower of its two results. MP2 and CCSD(T) weren't run on that search's states.", "correlated_methods": "CCSD(T) is unrestricted MP2 in the triple-zeta basis, plus the difference between CCSD(T) and MP2 in the double-zeta one, without its highest empty orbitals. For the pair it's the lowest over the configurations that are lowest in r²SCAN, ωB97M-V or MP2. A run with an amplitude over 0.6 has broken down, and isn't counted, for the pair or for an atom. CCSD(T) also needs the same Hartree–Fock determinant in both bases. So under 100 eV it isn't given where a jump in the difference between their MP2 correlation energies suggests otherwise, as at about 0.2% of points. MP2 and CCSD(T) correlate the outer 30 of the 76 electrons, and are given only at distances where a gap still lies between those and the rest. In MP2 tests of four heavy pairs that freeze shallow shells, that raised the repulsion by up to 4% at 20 to 110 eV, and by up to 16% at a few eV.", "formulas": "ZBL, Kr–C and Molière aren't calculations of this pair. They're the general screened Coulomb formulas that simulators of sputtering and implantation use, with the last two on Firsov's screening length, as in SDTrimSP's manual (Mutzke et al., report IPP 2019-02).", "numerical_checks": "A sample of 89 pairs was searched again, about twice as widely. Atoms with open d shells are the hardest to search, and there is one such atom in 39 of those pairs, and two in 14. Of the sample's 1845 distances, the second search was over 0.05 eV lower at 5 (at worst by 0.08 eV, for Mg–La at 2.2 Å, or 4% of its energy of 2.11 eV), and the first at 4 (at worst by 0.12 eV, for Br–Zr at 2 Å, or 7.1% of its energy of -1.67 eV). At 24 test geometries of 12 pairs, a much finer grid, exact integrals on the same density, and dropping fewer nearly dependent functions each moved r²SCAN's repulsion by at most 0.004 eV, and at most 0.7%.", "lab_check": "This sort of pair hasn't been checked against measurements, which we have only for pairs of noble gases. Pairs of noble gases missed our check against 26 curves of 14 pairs, which were fitted to the scattering of fast beams between 1954 and 1974, and mostly come from one review (Leonas, Sov. Phys. Usp. 15, 266 (1973)). At the middles of those curves, from 0.4 to 78 eV, r²SCAN's closest approach is off by a mean 5.4% (the mark was 5%, the signed mean is +3.7% and the worst 13%), CCSD(T)'s by 5.4% and the ZBL formula's by 9.7%. In its changes between pairs, of a mean 0.61 Å, r²SCAN is off by 21% (the mark was a third), with the right sign in 219 of the 222 over 0.1 Å.", "free_atoms_in_r²SCAN": {"Sc": {"spin": 1, "highest_filled_level_eV": -3.69}, "Cs": {"spin": 1, "highest_filled_level_eV": -2.32}}, "energies_eV": [{"distance_Å": 0.25, "r²SCAN": 11583.4, "LDA": 11556.2, "PBE0": 11578.9, "ωB97M-V": 11585.0, "Hartree–Fock": 11606.2, "ZBL": 11680.3, "Kr–C": 11253.0, "Molière": 11337.8}, {"distance_Å": 0.3, "r²SCAN": 7455.6, "LDA": 7434.5, "PBE0": 7452.3, "ωB97M-V": 7457.1, "Hartree–Fock": 7472.0, "ZBL": 7541.8, "Kr–C": 7293.4, "Molière": 7633.0}, {"distance_Å": 0.35, "r²SCAN": 5038.8, "LDA": 5021.4, "PBE0": 5036.9, "ωB97M-V": 5041.2, "Hartree–Fock": 5054.4, "ZBL": 5085.2, "Kr–C": 4924.6, "Molière": 5376.1}, {"distance_Å": 0.4, "r²SCAN": 3552.8, "LDA": 3536.9, "PBE0": 3551.1, "ωB97M-V": 3554.8, "Hartree–Fock": 3568.1, "MP2": 3561.8, "CCSD(T)": 3562.7, "ZBL": 3546.8, "Kr–C": 3431.1, "Molière": 3907.7}, {"distance_Å": 0.45, "r²SCAN": 2593.0, "LDA": 2579.0, "PBE0": 2592.0, "ωB97M-V": 2595.2, "Hartree–Fock": 2608.7, "MP2": 2602.1, "CCSD(T)": 2603.1, "ZBL": 2541.9, "Kr–C": 2451.7, "Molière": 2905.3}, {"distance_Å": 0.5, "r²SCAN": 1923.2, "LDA": 1910.8, "PBE0": 1922.3, "ωB97M-V": 1925.3, "Hartree–Fock": 1937.8, "MP2": 1931.2, "CCSD(T)": 1932.1, "ZBL": 1862.6, "Kr–C": 1789.0, "Molière": 2196.3}, {"distance_Å": 0.6, "r²SCAN": 1073.5, "LDA": 1064.4, "PBE0": 1073.3, "ωB97M-V": 1075.9, "Hartree–Fock": 1086.4, "MP2": 1079.8, "CCSD(T)": 1081.1, "ZBL": 1053.5, "Kr–C": 1002.0, "Molière": 1300.0}, {"distance_Å": 0.7, "r²SCAN": 640.9, "LDA": 633.7, "PBE0": 641.3, "ωB97M-V": 643.4, "Hartree–Fock": 654.1, "MP2": 646.1, "CCSD(T)": 647.7, "ZBL": 627.9, "Kr–C": 591.3, "Molière": 794.7}, {"distance_Å": 0.8, "r²SCAN": 411.2, "LDA": 405.3, "PBE0": 411.9, "ωB97M-V": 413.8, "Hartree–Fock": 424.5, "MP2": 415.5, "CCSD(T)": 417.4, "ZBL": 389.0, "Kr–C": 362.8, "Molière": 496.7}, {"distance_Å": 0.9, "r²SCAN": 276.9, "LDA": 271.7, "PBE0": 277.5, "ωB97M-V": 279.1, "Hartree–Fock": 289.2, "MP2": 280.1, "CCSD(T)": 282.1, "ZBL": 248.4, "Kr–C": 229.2, "Molière": 315.5}, {"distance_Å": 1.0, "r²SCAN": 189.6, "LDA": 185.2, "PBE0": 190.3, "ωB97M-V": 191.6, "Hartree–Fock": 199.7, "MP2": 192.3, "CCSD(T)": 193.9, "ZBL": 162.6, "Kr–C": 148.0, "Molière": 203.0}, {"distance_Å": 1.1, "r²SCAN": 128.7, "LDA": 125.1, "PBE0": 129.2, "ωB97M-V": 130.4, "Hartree–Fock": 137.3, "MP2": 130.9, "CCSD(T)": 131.9, "ZBL": 108.8, "Kr–C": 97.2, "Molière": 131.9}, {"distance_Å": 1.2, "r²SCAN": 88.28, "LDA": 85.26, "PBE0": 88.75, "ωB97M-V": 89.75, "Hartree–Fock": 95.62, "MP2": 90.09, "CCSD(T)": 90.99, "ZBL": 74.11, "Kr–C": 64.66, "Molière": 86.45}, {"distance_Å": 1.3, "r²SCAN": 62.41, "LDA": 59.83, "PBE0": 62.84, "ωB97M-V": 63.85, "Hartree–Fock": 69.03, "MP2": 63.92, "CCSD(T)": 64.82, "ZBL": 51.37, "Kr–C": 43.45, "Molière": 57.05}, {"distance_Å": 1.4, "r²SCAN": 44.31, "LDA": 42.15, "PBE0": 44.73, "ωB97M-V": 45.68, "Hartree–Fock": 50.1, "MP2": 45.59, "CCSD(T)": 46.45, "ZBL": 36.17, "Kr–C": 29.43, "Molière": 37.87}, {"distance_Å": 1.5, "r²SCAN": 31.44, "LDA": 29.31, "PBE0": 31.75, "ωB97M-V": 32.42, "Hartree–Fock": 37.0, "MP2": 32.2, "CCSD(T)": 33.08, "ZBL": 25.84, "Kr–C": 20.07, "Molière": 25.27}, {"distance_Å": 1.6, "r²SCAN": 22.3, "LDA": 20.34, "PBE0": 22.52, "ωB97M-V": 23.13, "Hartree–Fock": 27.32, "MP2": 23.08, "CCSD(T)": 23.8, "ZBL": 18.7, "Kr–C": 13.76, "Molière": 16.94}, {"distance_Å": 1.8, "r²SCAN": 11.07, "LDA": 9.496, "PBE0": 11.2, "ωB97M-V": 11.73, "Hartree–Fock": 15.0, "MP2": 11.77, "CCSD(T)": 12.23, "ZBL": 10.14, "Kr–C": 6.551, "Molière": 7.694}, {"distance_Å": 2.0, "r²SCAN": 5.322, "LDA": 4.126, "PBE0": 5.464, "ωB97M-V": 5.874, "Hartree–Fock": 8.463, "MP2": 6.016, "CCSD(T)": 6.274, "ZBL": 5.723, "Kr–C": 3.162, "Molière": 3.539}, {"distance_Å": 2.2, "r²SCAN": 2.435, "LDA": 1.534, "PBE0": 2.604, "ωB97M-V": 2.907, "Hartree–Fock": 5.043, "MP2": 3.163, "CCSD(T)": 3.229, "ZBL": 3.332, "Kr–C": 1.543, "Molière": 1.644}, {"distance_Å": 2.4, "r²SCAN": 0.999, "LDA": 0.333, "PBE0": 1.205, "ωB97M-V": 1.449, "Hartree–Fock": 3.237, "MP2": 1.829, "CCSD(T)": 1.743, "ZBL": 1.988, "Kr–C": 0.759, "Molière": 0.77}, {"distance_Å": 2.6, "r²SCAN": 0.262, "LDA": -0.231, "PBE0": 0.499, "ωB97M-V": 0.726, "Hartree–Fock": 2.171, "MP2": 1.188, "CCSD(T)": 1.009, "ZBL": 1.208, "Kr–C": 0.376, "Molière": 0.363}, {"distance_Å": 2.8, "r²SCAN": -0.149, "LDA": -0.525, "PBE0": 0.112, "ωB97M-V": 0.346, "Hartree–Fock": 1.508, "MP2": 0.863, "CCSD(T)": 0.621, "ZBL": 0.745, "Kr–C": 0.188, "Molière": 0.172}, {"distance_Å": 3.0, "r²SCAN": -0.386, "LDA": -0.685, "PBE0": -0.108, "ωB97M-V": 0.14, "Hartree–Fock": 1.061, "MP2": 0.688, "CCSD(T)": 0.402, "ZBL": 0.465, "Kr–C": 0.094, "Molière": 0.082}], "closest_approach": {"about": "The turning point of a head-on collision with that energy in the centre-of-mass frame, by interpolating each method's energies.", "values": [{"energy_eV": 1, "distance_Å": {"r²SCAN": 2.4, "LDA": 2.271, "PBE0": 2.446, "ωB97M-V": 2.508, "MP2": 2.699, "CCSD(T)": 2.604, "ZBL": 2.678, "Kr–C": 2.322, "Molière": 2.331}, "formulas'_errors_in_%_of_r²SCAN's_distance": {"ZBL": 11.6, "Kr–C": -3.2, "Molière": -2.9}, "of_the_methods_but_Hartree–Fock": {"spread_in_%_of_r²SCAN's_distance": 17.8, "against_ZBL": "they disagree on the sign"}}, {"energy_eV": 3, "distance_Å": {"r²SCAN": 2.148, "LDA": 2.069, "PBE0": 2.162, "ωB97M-V": 2.191, "Hartree–Fock": 2.437, "MP2": 2.218, "CCSD(T)": 2.223, "ZBL": 2.24, "Kr–C": 2.015, "Molière": 2.043}, "formulas'_errors_in_%_of_r²SCAN's_distance": {"ZBL": 4.3, "Kr–C": -6.2, "Molière": -4.9}, "of_the_methods_but_Hartree–Fock": {"spread_in_%_of_r²SCAN's_distance": 7.2, "against_ZBL": "all stop the atoms closer together"}}, {"energy_eV": 10, "distance_Å": {"r²SCAN": 1.828, "LDA": 1.787, "PBE0": 1.832, "ωB97M-V": 1.846, "Hartree–Fock": 1.94, "MP2": 1.848, "CCSD(T)": 1.86, "ZBL": 1.805, "Kr–C": 1.685, "Molière": 1.733}, "formulas'_errors_in_%_of_r²SCAN's_distance": {"ZBL": -1.3, "Kr–C": -7.8, "Molière": -5.2}, "of_the_methods_but_Hartree–Fock": {"spread_in_%_of_r²SCAN's_distance": 4.0, "against_ZBL": "they disagree on the sign"}}, {"energy_eV": 30, "distance_Å": {"r²SCAN": 1.514, "LDA": 1.494, "PBE0": 1.517, "ωB97M-V": 1.523, "Hartree–Fock": 1.569, "MP2": 1.521, "CCSD(T)": 1.53, "ZBL": 1.455, "Kr–C": 1.395, "Molière": 1.457}, "formulas'_errors_in_%_of_r²SCAN's_distance": {"ZBL": -3.9, "Kr–C": -7.8, "Molière": -3.7}, "of_the_methods_but_Hartree–Fock": {"spread_in_%_of_r²SCAN's_distance": 2.4, "against_ZBL": "all stop the atoms farther apart"}}, {"energy_eV": 100, "distance_Å": {"r²SCAN": 1.166, "LDA": 1.158, "PBE0": 1.167, "ωB97M-V": 1.17, "Hartree–Fock": 1.187, "MP2": 1.171, "CCSD(T)": 1.174, "ZBL": 1.121, "Kr–C": 1.093, "Molière": 1.165}, "formulas'_errors_in_%_of_r²SCAN's_distance": {"ZBL": -3.8, "Kr–C": -6.3, "Molière": -0.1}, "of_the_methods_but_Hartree–Fock": {"spread_in_%_of_r²SCAN's_distance": 1.4, "against_ZBL": "all stop the atoms farther apart"}}, {"energy_eV": 300, "distance_Å": {"r²SCAN": 0.879, "LDA": 0.875, "PBE0": 0.88, "ωB97M-V": 0.881, "Hartree–Fock": 0.89, "MP2": 0.882, "CCSD(T)": 0.884, "ZBL": 0.857, "Kr–C": 0.841, "Molière": 0.911}, "formulas'_errors_in_%_of_r²SCAN's_distance": {"ZBL": -2.5, "Kr–C": -4.4, "Molière": 3.7}, "of_the_methods_but_Hartree–Fock": {"spread_in_%_of_r²SCAN's_distance": 1.1, "against_ZBL": "all stop the atoms farther apart"}}, {"energy_eV": 1000, "distance_Å": {"r²SCAN": 0.613, "LDA": 0.611, "PBE0": 0.613, "ωB97M-V": 0.614, "Hartree–Fock": 0.615, "MP2": 0.614, "CCSD(T)": 0.614, "ZBL": 0.61, "Kr–C": 0.6, "Molière": 0.653}, "formulas'_errors_in_%_of_r²SCAN's_distance": {"ZBL": -0.6, "Kr–C": -2.1, "Molière": 6.5}, "of_the_methods_but_Hartree–Fock": {"spread_in_%_of_r²SCAN's_distance": 0.5, "against_ZBL": "all stop the atoms farther apart"}}, {"energy_eV": 3000, "distance_Å": {"r²SCAN": 0.4264, "LDA": 0.4256, "PBE0": 0.4263, "ωB97M-V": 0.4265, "Hartree–Fock": 0.4272, "MP2": 0.427, "CCSD(T)": 0.427, "ZBL": 0.4247, "Kr–C": 0.4196, "Molière": 0.4444}, "formulas'_errors_in_%_of_r²SCAN's_distance": {"ZBL": -0.4, "Kr–C": -1.6, "Molière": 4.2}, "of_the_methods_but_Hartree–Fock": {"spread_in_%_of_r²SCAN's_distance": 0.3, "against_ZBL": "all stop the atoms farther apart"}}]}, "momentum_transfer_cross_section": {"about": "The classical scattering integral of 1 − cos θ over the impact area, at that energy in the centre-of-mass frame, by our own quadrature. A calculated curve counts only where it's positive, so the pair's attraction is left out. The nuclear stopping is the energy that the moving atom loses to one at rest, integrated over the impact area, and so is that area times half its loss in a head-on collision. It's for the elements' mean masses, and leaves out electronic stopping.", "values": [{"energy_eV": 100, "area_Å²": {"r²SCAN": 5.06, "LDA": 4.98, "PBE0": 5.08, "ωB97M-V": 5.11, "CCSD(T)": 5.14, "ZBL": 4.63, "Kr–C": 4.37, "Molière": 4.89}, "formulas'_errors_in_%_of_r²SCAN's_area": {"ZBL": -8.7, "Kr–C": -13.8, "Molière": -3.4}, "nuclear_stopping": {"Sc on Cs": {"energy_in_the_laboratory_eV": 134, "eV_Å²": {"r²SCAN": 256.0, "ZBL": 234.0}}, "Cs on Sc": {"energy_in_the_laboratory_eV": 396, "eV_Å²": {"r²SCAN": 757.0, "ZBL": 691.0}}}}, {"energy_eV": 300, "area_Å²": {"r²SCAN": 2.99, "LDA": 2.96, "PBE0": 3.0, "ωB97M-V": 3.01, "CCSD(T)": 3.02, "ZBL": 2.77, "Kr–C": 2.67, "Molière": 3.1}, "formulas'_errors_in_%_of_r²SCAN's_area": {"ZBL": -7.2, "Kr–C": -10.9, "Molière": 3.5}, "nuclear_stopping": {"Sc on Cs": {"energy_in_the_laboratory_eV": 401, "eV_Å²": {"r²SCAN": 454.0, "ZBL": 421.0}}, "Cs on Sc": {"energy_in_the_laboratory_eV": 1187, "eV_Å²": {"r²SCAN": 1340.0, "ZBL": 1240.0}}}}, {"energy_eV": 1000, "area_Å²": {"r²SCAN": 1.49, "LDA": 1.48, "PBE0": 1.49, "ωB97M-V": 1.49, "CCSD(T)": 1.5, "ZBL": 1.46, "Kr–C": 1.41, "Molière": 1.68}, "formulas'_errors_in_%_of_r²SCAN's_area": {"ZBL": -2.0, "Kr–C": -5.1, "Molière": 12.6}, "nuclear_stopping": {"Sc on Cs": {"energy_in_the_laboratory_eV": 1338, "eV_Å²": {"r²SCAN": 754.0, "ZBL": 738.0}}, "Cs on Sc": {"energy_in_the_laboratory_eV": 3956, "eV_Å²": {"r²SCAN": 2230.0, "ZBL": 2180.0}}}}, {"energy_eV": 3000, "area_Å²": {"r²SCAN": 0.752, "LDA": 0.749, "PBE0": 0.752, "ωB97M-V": 0.753, "CCSD(T)": 0.755, "ZBL": 0.741, "Kr–C": 0.722, "Molière": 0.836}, "formulas'_errors_in_%_of_r²SCAN's_area": {"ZBL": -1.5, "Kr–C": -4.0, "Molière": 11.2}, "nuclear_stopping": {"Sc on Cs": {"energy_in_the_laboratory_eV": 4015, "eV_Å²": {"r²SCAN": 1140.0, "ZBL": 1120.0}}, "Cs on Sc": {"energy_in_the_laboratory_eV": 11869, "eV_Å²": {"r²SCAN": 3370.0, "ZBL": 3320.0}}}}]}, "electronic_states": {"about": "In r²SCAN. The screening is the energy as a share of the bare nuclei's repulsion. The spin is the excess of electrons with one spin over those with the other, or 2S. Where S² is well over S(S + 1), the determinant mixes several spin states, and its spin needn't be the true ground state's. Other methods' spins are given where their lowest configuration's differs. A dipole is positive if the second atom's end is. The next configuration's energy is over the lowest's, and is given only where one that was run lies within 1 eV. It has to differ in its numbers of σ, π, δ or φ electrons, or of doubly filled orbitals.", "values": [{"distance_Å": 0.25, "screening": 0.174, "electrons": "30 σ, 30 π, 12 δ, 4 φ", "spin": 2, "S²": 2.01, "highest_filled_level_eV": -5.01, "dipole_D": 1.3, "starts_tried": 20}, {"distance_Å": 0.3, "screening": 0.134, "electrons": "30 σ, 31 π, 12 δ, 3 φ", "spin": 2, "S²": 2.11, "highest_filled_level_eV": -4.99, "dipole_D": 2.26, "starts_tried": 16}, {"distance_Å": 0.35, "screening": 0.106, "electrons": "30 σ, 32 π, 12 δ, 2 φ", "spin": 0, "S²": 1.79, "highest_filled_level_eV": -5.02, "dipole_D": 0.22, "spin_in_other_methods": {"LDA": 4, "PBE0": 4, "ωB97M-V": 4, "Hartree–Fock": 4}, "next_configuration_eV": 0.97, "starts_tried": 29}, {"distance_Å": 0.4, "screening": 0.0854, "electrons": "31 σ, 32 π, 12 δ, 1 φ", "spin": 2, "S²": 2.01, "highest_filled_level_eV": -5.18, "dipole_D": -2.09, "starts_tried": 21}, {"distance_Å": 0.45, "screening": 0.0702, "electrons": "31 σ, 32 π, 12 δ, 1 φ", "spin": 2, "S²": 2.01, "highest_filled_level_eV": -3.56, "dipole_D": -1.85, "starts_tried": 18}, {"distance_Å": 0.5, "screening": 0.0578, "electrons": "31 σ, 33 π, 12 δ", "spin": 2, "S²": 2.01, "highest_filled_level_eV": -2.96, "dipole_D": -1.04, "starts_tried": 17}, {"distance_Å": 0.6, "screening": 0.0387, "electrons": "30 σ, 34 π, 12 δ", "spin": 2, "S²": 2.01, "highest_filled_level_eV": -1.52, "dipole_D": -5.05, "next_configuration_eV": 0.66, "starts_tried": 17}, {"distance_Å": 0.7, "screening": 0.027, "electrons": "30 σ, 34 π, 12 δ", "spin": 2, "S²": 2.01, "highest_filled_level_eV": -3.37, "dipole_D": -3.02, "starts_tried": 11}, {"distance_Å": 0.8, "screening": 0.0198, "electrons": "30 σ, 34 π, 12 δ", "spin": 2, "S²": 2.0, "highest_filled_level_eV": -3.82, "dipole_D": -1.26, "starts_tried": 11}, {"distance_Å": 0.9, "screening": 0.015, "electrons": "30 σ, 34 π, 12 δ", "spin": 2, "S²": 2.0, "highest_filled_level_eV": -3.92, "dipole_D": 0.13, "starts_tried": 19}, {"distance_Å": 1.0, "screening": 0.0114, "electrons": "31 σ, 34 π, 11 δ", "spin": 4, "S²": 6.01, "highest_filled_level_eV": -3.78, "dipole_D": 1.96, "spin_in_other_methods": {"LDA": 2, "PBE0": 2, "ωB97M-V": 2, "MP2": 2, "CCSD(T)": 2}, "next_configuration_eV": 0.11, "starts_tried": 22}, {"distance_Å": 1.1, "screening": 0.00851, "electrons": "32 σ, 34 π, 10 δ", "spin": 4, "S²": 6.02, "highest_filled_level_eV": -3.48, "dipole_D": 1.64, "next_configuration_eV": 0.24, "starts_tried": 24}, {"distance_Å": 1.2, "screening": 0.00637, "electrons": "32 σ, 34 π, 10 δ", "spin": 4, "S²": 6.06, "highest_filled_level_eV": -3.96, "dipole_D": 1.0, "starts_tried": 19}, {"distance_Å": 1.3, "screening": 0.00488, "electrons": "33 σ, 33 π, 10 δ", "spin": 4, "S²": 6.01, "highest_filled_level_eV": -3.34, "dipole_D": -0.16, "next_configuration_eV": 0.23, "starts_tried": 24}, {"distance_Å": 1.4, "screening": 0.00373, "electrons": "33 σ, 34 π, 9 δ", "spin": 4, "S²": 6.01, "highest_filled_level_eV": -3.23, "dipole_D": -0.14, "spin_in_other_methods": {"LDA": 2, "MP2": 2, "CCSD(T)": 2}, "next_configuration_eV": 0.02, "starts_tried": 22}, {"distance_Å": 1.5, "screening": 0.00284, "electrons": "34 σ, 33 π, 9 δ", "spin": 2, "S²": 2.21, "highest_filled_level_eV": -2.81, "dipole_D": 0.17, "spin_in_other_methods": {"Hartree–Fock": 4}, "next_configuration_eV": 0.13, "starts_tried": 22}, {"distance_Å": 1.6, "screening": 0.00215, "electrons": "34 σ, 33 π, 9 δ", "spin": 2, "S²": 2.07, "highest_filled_level_eV": -2.69, "dipole_D": 0.49, "next_configuration_eV": 0.1, "starts_tried": 22}, {"distance_Å": 1.8, "screening": 0.0012, "electrons": "34 σ, 34 π, 8 δ", "spin": 2, "S²": 2.04, "highest_filled_level_eV": -2.78, "dipole_D": 1.24, "next_configuration_eV": 0.18, "starts_tried": 20}, {"distance_Å": 2.0, "screening": 0.00064, "electrons": "34 σ, 34 π, 8 δ", "spin": 2, "S²": 2.03, "highest_filled_level_eV": -2.8, "dipole_D": 2.3, "next_configuration_eV": 0.35, "starts_tried": 16}, {"distance_Å": 2.2, "screening": 0.000322, "electrons": "34 σ, 34 π, 8 δ", "spin": 2, "S²": 2.02, "highest_filled_level_eV": -2.96, "dipole_D": 3.73, "next_configuration_eV": 0.47, "starts_tried": 16}, {"distance_Å": 2.4, "screening": 0.000144, "electrons": "34 σ, 34 π, 8 δ", "spin": 2, "S²": 2.03, "highest_filled_level_eV": -2.91, "dipole_D": 5.07, "next_configuration_eV": 0.5, "starts_tried": 16}, {"distance_Å": 2.6, "screening": 4.09e-05, "electrons": "34 σ, 34 π, 8 δ", "spin": 2, "S²": 2.07, "highest_filled_level_eV": -2.88, "dipole_D": 5.95, "next_configuration_eV": 0.47, "starts_tried": 16}, {"distance_Å": 2.8, "screening": -2.52e-05, "electrons": "34 σ, 34 π, 8 δ", "spin": 2, "S²": 2.11, "highest_filled_level_eV": -2.84, "dipole_D": 6.44, "next_configuration_eV": 0.4, "starts_tried": 18}, {"distance_Å": 3.0, "screening": -6.97e-05, "electrons": "34 σ, 34 π, 8 δ", "spin": 2, "S²": 2.15, "highest_filled_level_eV": -2.63, "dipole_D": 6.8, "next_configuration_eV": 0.32, "starts_tried": 18}]}, "convergence_with_the_basis": [{"distance_Å": 0.45, "r²SCAN_eV": {"double_zeta": 2637.5, "triple_zeta": 2593.0, "quadruple_zeta": 2586.0}, "triple_over_quadruple_in_%": 0.3}, {"distance_Å": 0.9, "r²SCAN_eV": {"double_zeta": 287.2, "triple_zeta": 276.9, "quadruple_zeta": 275.6}, "triple_over_quadruple_in_%": 0.5}, {"distance_Å": 1.5, "r²SCAN_eV": {"double_zeta": 32.13, "triple_zeta": 31.44, "quadruple_zeta": 31.27}, "triple_over_quadruple_in_%": 0.6}, {"distance_Å": 2.2, "r²SCAN_eV": {"double_zeta": 2.511, "triple_zeta": 2.435, "quadruple_zeta": 2.421}, "triple_over_quadruple_in_%": 0.6}], "against_VASP": {"about": "How close VASP's PAW files can come. These are other runs than those above: r²SCAN without spin and with Fermi smearing of 0.3 eV, for the pair and its atoms, so that both codes treat spin and occupations alike. The values are free energies. VASP had its PBE-made files, a cubic box of 11 Å and the stated cutoff. Its error is against PySCF with all electrons, and includes those of its frozen cores, its overlapping spheres, its cutoff and its box, and that of PySCF's basis. The box's reached 3.5% in tests with Cs, at 3 eV. VASP's error is given as a percentage only where the all-electron repulsion is over 3 eV. A null is a run that didn't converge or finish, as VASP's may not where its spheres overlap far.", "values": [{"distance_Å": 0.9, "all_electrons_eV": 277.3, "VASP_eV": {"Sc and Cs_sv at 400 eV": 130.9, "Sc_sv and Cs_sv at 400 eV": 285.1, "Sc_sv_GW and Cs_sv_GW at 900 eV": 298.5}, "error_in_%": {"Sc and Cs_sv at 400 eV": -52.8, "Sc_sv and Cs_sv at 400 eV": 2.8, "Sc_sv_GW and Cs_sv_GW at 900 eV": 7.6}}, {"distance_Å": 1.0, "all_electrons_eV": 190.0, "VASP_eV": {"Sc and Cs_sv at 400 eV": 106.2, "Sc_sv and Cs_sv at 400 eV": 199.0, "Sc_sv_GW and Cs_sv_GW at 900 eV": 207.9}, "error_in_%": {"Sc and Cs_sv at 400 eV": -44.1, "Sc_sv and Cs_sv at 400 eV": 4.7, "Sc_sv_GW and Cs_sv_GW at 900 eV": 9.4}}, {"distance_Å": 1.1, "all_electrons_eV": 129.4, "VASP_eV": {"Sc and Cs_sv at 400 eV": 87.98, "Sc_sv and Cs_sv at 400 eV": 140.2, "Sc_sv_GW and Cs_sv_GW at 900 eV": 147.0}, "error_in_%": {"Sc and Cs_sv at 400 eV": -32.0, "Sc_sv and Cs_sv at 400 eV": 8.3, "Sc_sv_GW and Cs_sv_GW at 900 eV": 13.6}}, {"distance_Å": 1.2, "all_electrons_eV": 89.29, "VASP_eV": {"Sc and Cs_sv at 400 eV": 73.3, "Sc_sv and Cs_sv at 400 eV": 99.5, "Sc_sv_GW and Cs_sv_GW at 900 eV": 106.2}, "error_in_%": {"Sc and Cs_sv at 400 eV": -17.9, "Sc_sv and Cs_sv at 400 eV": 11.4, "Sc_sv_GW and Cs_sv_GW at 900 eV": 18.9}}, {"distance_Å": 1.3, "all_electrons_eV": 63.24, "VASP_eV": {"Sc and Cs_sv at 400 eV": 59.33, "Sc_sv and Cs_sv at 400 eV": 70.3, "Sc_sv_GW and Cs_sv_GW at 900 eV": 76.28}, "error_in_%": {"Sc and Cs_sv at 400 eV": -6.2, "Sc_sv and Cs_sv at 400 eV": 11.2, "Sc_sv_GW and Cs_sv_GW at 900 eV": 20.6}}, {"distance_Å": 1.4, "all_electrons_eV": 44.55, "VASP_eV": {"Sc and Cs_sv at 400 eV": 46.48, "Sc_sv and Cs_sv at 400 eV": 49.44, "Sc_sv_GW and Cs_sv_GW at 900 eV": 52.88}, "error_in_%": {"Sc and Cs_sv at 400 eV": 4.3, "Sc_sv and Cs_sv at 400 eV": 11.0, "Sc_sv_GW and Cs_sv_GW at 900 eV": 18.7}}, {"distance_Å": 1.5, "all_electrons_eV": 31.43, "VASP_eV": {"Sc and Cs_sv at 400 eV": 35.29, "Sc_sv and Cs_sv at 400 eV": 34.74, "Sc_sv_GW and Cs_sv_GW at 900 eV": 35.78}, "error_in_%": {"Sc and Cs_sv at 400 eV": 12.3, "Sc_sv and Cs_sv at 400 eV": 10.5, "Sc_sv_GW and Cs_sv_GW at 900 eV": 13.8}}, {"distance_Å": 1.6, "all_electrons_eV": 22.26, "VASP_eV": {"Sc and Cs_sv at 400 eV": 26.0, "Sc_sv and Cs_sv at 400 eV": 24.41, "Sc_sv_GW and Cs_sv_GW at 900 eV": 24.09}, "error_in_%": {"Sc and Cs_sv at 400 eV": 16.8, "Sc_sv and Cs_sv at 400 eV": 9.7, "Sc_sv_GW and Cs_sv_GW at 900 eV": 8.2}}, {"distance_Å": 1.8, "all_electrons_eV": 11.18, "VASP_eV": {"Sc and Cs_sv at 400 eV": 13.23, "Sc_sv and Cs_sv at 400 eV": 12.11, "Sc_sv_GW and Cs_sv_GW at 900 eV": 11.5}, "error_in_%": {"Sc and Cs_sv at 400 eV": 18.3, "Sc_sv and Cs_sv at 400 eV": 8.3, "Sc_sv_GW and Cs_sv_GW at 900 eV": 2.8}}, {"distance_Å": 2.0, "all_electrons_eV": 5.567, "VASP_eV": {"Sc and Cs_sv at 400 eV": 6.422, "Sc_sv and Cs_sv at 400 eV": 6.055, "Sc_sv_GW and Cs_sv_GW at 900 eV": 5.76}, "error_in_%": {"Sc and Cs_sv at 400 eV": 15.4, "Sc_sv and Cs_sv at 400 eV": 8.8, "Sc_sv_GW and Cs_sv_GW at 900 eV": 3.5}}, {"distance_Å": 2.2, "all_electrons_eV": 2.754, "VASP_eV": {"Sc and Cs_sv at 400 eV": 3.072, "Sc_sv and Cs_sv at 400 eV": 3.053, "Sc_sv_GW and Cs_sv_GW at 900 eV": 2.882}}]}, "run_times": ["a free atom's levels in PySCF, in r²SCAN and then Hartree–Fock, to choose its frozen core, 2 runs (1 atoms): 6 to 15 s each on 16 vCPUs (AMD EPYC).", "all-electron runs of a free atom in PySCF: a search of its configurations in r²SCAN, and then LDA, PBE0, ωB97M-V, Hartree–Fock, MP2 and CCSD(T), 2 runs (1 atoms): 42 to 116 s each on 16 vCPUs (AMD EPYC).", "all-electron runs of the pair at each distance in PySCF: a search of its configurations in r²SCAN, and then LDA, PBE0, ωB97M-V, Hartree–Fock, MP2 and CCSD(T) (2 atoms): 6,934 s on 32 vCPUs (AMD EPYC).", "a search of the pair's configurations, in all-electron Hartree–Fock in PySCF (2 atoms): 5,669 s on 16 vCPUs (Intel Xeon).", "all-electron runs of a free atom in PySCF, from each high-spin filling of its s and d orbitals: r²SCAN, LDA, PBE0, ωB97M-V, Hartree–Fock, MP2 and CCSD(T) (1 atoms): 57 s on 16 vCPUs (AMD EPYC).", "all-electron r²SCAN single points without spin in PySCF, of the pair and its atoms (2 atoms): 171 s on 16 vCPUs (AMD EPYC)."]}